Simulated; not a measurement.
{"formula": "Sc12Co5In", "space_group": "Immm", "property": "electric field gradients and quadrupole couplings", "method": {"name": "r²SCAN", "program": "dft", "known_error": "In our tests on 74 crystals, none a known magnet or with a U, 83 quadrupole couplings lay typically 10% from the measured ones, but small ones can be far off, and in four salts with nearly degenerate d orbitals Fe's Mössbauer splittings were mostly 1.6 to 3 times too large."}, "notes": ["The gradients are for atoms at rest. Vzz is the tensor's principal value of largest size. A coupling is the size of eQVzz/h, for the isotope's tabulated quadrupole moment Q (Stone, IAEA, INDC(NDS)-0833, 2021). A site's number counts its element's sites in the structure's order.", "Spin–orbit coupling is left out, which can move the gradients at and beside In. In our tests it moved some heavy elements' by next to nothing, and Bi's in Bi₂Se₃ by over half.", "The gradients are those of the magnetic state, whose order, uneven filling of the orbitals or slight distortion can give a site a gradient or an asymmetry that the structure's symmetry forbids. Where it makes a site's atoms differ, the largest is given. An NQR line leaves out the hyperfine field of that order, which would split it.", "The remaining notes are on the crystal's structure and ground state.", "r²SCAN puts the magnetic metals Cr, Fe and Co too low in energy beside many of their compounds, so one that has been made can seem unstable, most of all where that element is among its competing phases.", "r²SCAN can give a metal moments that are too large, or that the real one lacks, and can choose the wrong order."], "caution": "Some of these results are doubtful; see the notes after them.", "values": {"sites": {"Sc1": {"Vzz_1e21_V_per_m2": 1.13, "asymmetry": 0.1, "isotope": "45Sc", "quadrupole_coupling_size_MHz": 6.02, "highest_NQR_line_MHz": 1.29}, "Sc2": {"Vzz_1e21_V_per_m2": 2.55, "asymmetry": 0.34, "isotope": "45Sc", "quadrupole_coupling_size_MHz": 13.6, "highest_NQR_line_MHz": 2.87}, "Sc3": {"Vzz_1e21_V_per_m2": -2.75, "asymmetry": 0.35, "isotope": "45Sc", "quadrupole_coupling_size_MHz": 14.7, "highest_NQR_line_MHz": 3.1}, "Co1": {"Vzz_1e21_V_per_m2": -3.29, "asymmetry": 0.48, "isotope": "59Co", "quadrupole_coupling_size_MHz": 33.4, "highest_NQR_line_MHz": 6.98}, "Co2": {"Vzz_1e21_V_per_m2": 1.96, "asymmetry": 0.97, "isotope": "59Co", "quadrupole_coupling_size_MHz": 19.9, "highest_NQR_line_MHz": 3.83}, "Co3": {"Vzz_1e21_V_per_m2": -6.14, "asymmetry": 0.85, "isotope": "59Co", "quadrupole_coupling_size_MHz": 62.3, "highest_NQR_line_MHz": 12.3}, "In": {"Vzz_1e21_V_per_m2": 4.58, "asymmetry": 0.85, "Vzz_axis": "along a", "isotope": "115In", "quadrupole_coupling_size_MHz": 85.5, "highest_NQR_line_MHz": 13.4}}}, "structure": {"cell": {"a": 8.735, "b": 8.701, "c": 9.234}, "sites": [["Sc", "8l", 0, 0.3012, 0.3125], ["Sc", "8m", 0.1981, 0, 0.2209], ["Sc", "8n", 0.1854, 0.2809, 0], ["Co", "2a", 0, 0, 0], ["Co", "4e", 0.3718, 0, 0], ["Co", "4j", 0.5, 0, 0.3833], ["In", "2c", 0.5, 0.5, 0]], "relaxed_in": "r²SCAN", "starting_structure": "a calculated one from the Alexandria database"}, "ground_state": {"method": "r²SCAN", "program": "dft", "energy_above_hull_meV_per_atom": 6, "magnetic_order": "ferrimagnetic", "kind_of_order_is_decided_in_this_method": false}, "notes_on_the_results": {"notes": ["By Löwdin's projections, In's p orbital along the axis of Vzz holds 1.07 electrons, and the two across it 1.08 each on average. These counts move charge from anions to cations, so they compare only between sites with like neighbours, and to about 0.03 electron. In our tests an imbalance of under 0.2 electron followed the gradient poorly.", "At Sc1, Sc2, Sc3, Co1, Co2 and Co3, a coarser mesh of k-points may change the gradient by up to a quarter, or by 0.04 × 10²¹ V/m² where it is small.", "Where the asymmetry is near 1, Vzz's sign and axis say little.", "The remaining notes are on the crystal's structure and ground state.", "The magnetic order is undecided, since the lowest states are too close to rank with confidence."]}, "run_times": {"this_property": ["r²SCAN single point with electric field gradients (18 atoms, 576 k-points, spin-polarised): 17 min on 32 vCPUs (Intel Xeon).", "r²SCAN single point with electric field gradients (18 atoms, 256 k-points, spin-polarised): 16 min on 16 vCPUs (Intel Xeon).", "r²SCAN single point (18 atoms, 256 k-points, spin-polarised): 15 min on 16 vCPUs (Intel Xeon).", "Together these used 17 vCPU-hours."]}}